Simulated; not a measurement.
{"formula": "C6H7BrO4", "space_group": "P2_1", "property": "refractive index and optical absorption", "method": {"name": "r²SCAN+rVV10 by independent particles, moved to HSE06's gap, without excitons, local fields, phonons or spin–orbit coupling", "program": "dft", "known_error": "In our tests on three crystals of molecules or rare-gas atoms the refractive index was 6 to 9% too high, partly because their relaxed cells are denser than the measured ones."}, "notes": ["The onsets rest on HSE06's gap, which is too narrow in such crystals, and leave out excitons, which lower a real edge and so take back much of that error, or reverse it. In our two tests, that gap lay 0.3 and 0.4 eV above the measured edge of absorption.", "Coordinates of k are in the reciprocal axes of the conventional cell.", "The remaining notes are on the crystal's structure and ground state.", "In a crystal of molecules, the gap in r²SCAN+rVV10 was typically 35 to 45% narrower than by G₀W₀ in our tests."], "caution": "The crystal's structure or ground state is in some doubt; see the notes after the results.", "structure": {"cell": {"a": 8.215, "b": 5.181, "c": 8.764, "beta": 101.58}, "sites": [["C", "2a", 0.0196, 0, 0.3117], ["C", "2a", 0.0293, 0.7758, 0.7272], ["C", "2a", 0.153, 0.2817, 0.0909], ["C", "2a", 0.2099, 0.824, 0.7281], ["C", "2a", 0.2577, 0.0922, 0.2032], ["C", "2a", 0.3812, 0.9436, 0.1332], ["H", "2a", 0.048, 0.3981, 0.3603], ["H", "2a", 0.2296, 0.8035, 0.6095], ["H", "2a", 0.2425, 1.0199, 0.7677], ["H", "2a", 0.2877, 0.6839, 0.8012], ["H", "2a", 0.3126, 0.8051, 0.0507], ["H", "2a", 0.4499, 0.0737, 0.0721], ["H", "2a", 0.4662, 0.8397, 0.2238], ["O", "2a", 0.007, 0.348, 0.1222], ["O", "2a", 0.0522, 0.3542, 0.6188], ["O", "2a", 0.1611, 0.9163, 0.2677], ["O", "2a", 0.1978, 0.3634, 0.9771], ["Br", "2a", 0.3841, 0.3224, 0.3736]], "relaxed_in": "r²SCAN+rVV10", "starting_structure": "a measured one from the Crystallography Open Database"}, "values": {"refractive_index_at_long_wavelengths": 1.66, "electronic_permittivity": 2.75, "refractive_index_at_589_nm": 1.68, "refractive_index_at_589_nm_by_polarisation": {"along b": 1.65, "at 37° from a": 1.68, "at 25° from c": 1.72}, "birefringence_at_long_wavelengths": 0.07, "birefringence_at_589_nm": 0.071, "abbe_number": 43, "onset_of_direct_absorption_at_1_per_μm_eV": 5.5, "onset_above_band_gap_eV": 0.12, "onset_of_direct_absorption_at_10_per_μm_eV": 5.53, "direct_absorption_at_589_nm_per_μm": 0, "efficiency_of_an_ideal_solar_cell_0.5_μm_thick_by_direct_absorption_percent": 0.0}, "ground_state": {"method": "r²SCAN+rVV10", "program": "dft", "energy_above_hull_meV_per_atom": 237, "magnetic_order": "none"}, "notes_on_the_results": {"notes": ["Every transition is moved up by 1.19 eV, which makes the least direct gap 5.50 eV, as in HSE06. The band gap in HSE06 is 5.38 eV, and without phonons nothing is absorbed between the two.", "The transition across r²SCAN+rVV10's least direct gap, at the zone-boundary point k = (0, 0, 0.5), is weak: its Kane energy 2|p|²/m is 0.27 eV, as a mean over polarisations. The first transition at that point whose mean Kane energy is 1 eV or more lies 1.70 eV higher. But absorption is strong just above that gap, so the transition across the least direct gap doesn't describe the edge.", "The polarisations' onsets lie close together: their spread, from where one reaches 1 per μm to where all do, is 0.03 eV.", "Up to 12 eV, the mean ε₂, smoothed by 0.1 eV, has 6 peaks, of which the lowest in energy and the most prominent are 1.6 at 5.7 eV, 2.2 at 7.1 eV, 2.5 at 8.1 eV and 2.9 at 11.8 eV.", "The remaining notes are on the crystal's structure and ground state.", "Its volume ends 6% smaller than in the measured structure from which it began. The calculation leaves out thermal and zero-point expansion.", "Another structure of this formula, a measured one (COD 7114917) in space group P-1, made of separate C₆H₇O₄Br molecules whose atoms are bonded differently, lies 7 meV per atom below the crystal."]}, "run_times": {"this_property": ["HSE06 single point with band energies (36 atoms, 18 k-points, bands at 8 k-points): 51 s on 16 vCPUs (Intel Xeon).", "r²SCAN+rVV10 single point with independent-particle optics (36 atoms, 48 k-points, 24-point k-mesh for the optics, 151 bands, k·p interpolation between the k-points): 25 s on 16 vCPUs (AMD EPYC).", "r²SCAN+rVV10 single point with independent-particle optics (36 atoms, 48 k-points, 1 k-point for the optics, 55 empty bands): 22 s on 16 vCPUs (AMD EPYC).", "Together these used 26 vCPU-minutes."]}}